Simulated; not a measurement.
{"material": "amorphous SiO₂/largely crystalline HfO₂ with an oxide layer of 50% Nb and 50% Sc", "family": "dipole layers between amorphous silica and largely crystalline hafnia", "design": {"dopant": "Sc", "codopant": "Nb", "share": 50}, "added_cations_1e14_per_cm2": {"Nb": 3.63, "Sc": 3.63}, "method": "Learned potentials made this structure. NEP89 quenched the two films, and PET-MAD relaxed them, and then, with every mass set to 25 u, melted the middle of the stack at 5000 K, held it at 3200 K for 4.5 ps, cooled it to 1400 K in 9 ps and then to 100 K, and relaxed it. r²SCAN at 500 eV (PAW, Γ point, dipole correction) then relaxed it for up to 12 steps, towards 0.12 eV/Å. Atoms tagged 0 stayed where the potentials put them, and those tagged 2 moved as one body. The undoped stacks' and crystalline oxides' values were calculated beforehand in the DFT code, with the same PAW files. A threshold shift is the vacuum step of a blank, which is the same stack with a layer of HfO₂, less this stack's.", "check_against_measurements": "This method missed its check: for six elements, differences between mean shifts were 0.32 V off, where 0.25 was allowed and predicting no change gives 0.44. That supports a large change's direction, and not its size. The other quantities are unchecked. No measured shift was compared for Nb. Measured with Sc alone, in other stacks: −0.05 V for a whole film of its oxide, with fixed charge taken out (Adachi et al., ECS Transactions 11(4), 157, 2007).", "limits": "There is no silicon channel, gate metal or fixed charge, and the layer was put at the interface by hand. The potentials have no explicit long-range electrostatics. PET-MAD's energies favour large dipoles more than r²SCAN's do, so it probably exaggerates differences between layers. The slab's free faces can set its gap. The melt's height is fixed by an assumed volume for each oxide, which the added thickness mostly repeats.", "note": "This is one small glass. Its step scatters from glass to glass by 0.6 to 1.2 V, depending on the layer, so only the mean of many is a prediction. A state's shares are as the DFT code divides it among the atoms, and another division would give other shares.", "zero_of_the_shifts": "The blank only adds HfO₂ to HfO₂, which should shift nothing, yet its vacuum step lies 0.26 ± 0.05 V from that of the stack with no layer, for an unknown cause. So the zero of these shifts is unsure by about that much, and those from the blank were mostly more negative than the measured ones. This layer's mean shift is negative from the blank and positive from the stack with no layer, so the calculation doesn't show which way it moves a threshold.", "threshold_shift_of_all_cells_V": {"mean": -0.1, "standard_error": 0.065, "cells": 128, "mean_from_the_stack_with_no_layer": 0.164}, "r2SCAN": {"vacuum_step_hafnia_less_silica_eV": -1.869, "slab_gap_eV": 3.435, "highest_filled_state_shares": {"O": 0.95, "Si": 0.0, "Hf": 0.05, "Nb": 0.0, "Sc": 0.0}, "lowest_empty_state_shares": {"O": 0.32, "Si": 0.01, "Hf": 0.02, "Nb": 0.64, "Sc": 0.02}, "threshold_shift_V": 0.441, "largest_force_left_eV_per_angstrom": 0.077, "dopants": {"Nb": {"effective_coordination_number": 4.78, "oxygen_bond_angstrom": 1.918, "share_of_its_oxygens_on_Si": 0.41, "share_of_its_oxygens_on_Hf": 0.35}, "Sc": {"effective_coordination_number": 4.77, "oxygen_bond_angstrom": 2.047, "share_of_its_oxygens_on_Si": 0.25, "share_of_its_oxygens_on_Hf": 0.7}}, "Si_O_Si_bridges": 42, "oxygens_on_one_Si": 12, "O_O_bonds": 0}, "structure_from_the_learned_potentials": {"cell_angstrom": [10.5, 10.5, 29.0], "elements": "O Si Si Si O O O Si O O O Si Si O Si O Si Si Si O Si O O Si O O O Si Si O O O O O Si O O Si O O Si O O O O Si O O Si O O O O Si O Si O O O Si Si O O Si O O O O O O O O O O O O O O O Hf O O O Hf O O O Hf O O Hf O Hf O O O O Hf O O O Hf O O Hf O O Hf Hf Hf O O O Hf O Hf O O O O O Hf Hf Hf Hf O O O Hf Hf O O Hf O O O Hf Hf Hf O Hf O O O O O O Nb O Sc O O Nb Sc O Nb O O Sc O O O Sc Nb O O O O", "tags": "001111000001101110010001101001100011101001111100110101001111100011011110122121111112121212212111211222211221211221212212121221111222122211212221111111111111111111111111", "positions_angstrom": [[3.377, 3.662, 5.794], [4.443, 4.417, 6.778], [6.75, 6.106, 8.956], [3.328, 10.074, 13.308], [7.01, 8.491, 12.098], [9.798, 7.276, 11.896], [4.053, 10.207, 8.243], [3.452, 9.07, 7.24], [10.32, 10.194, 5.608], [0.429, 7.787, 6.891], [9.6, 4.135, 7.106], [3.199, 7.312, 12.372], [5.078, 0.471, 9.246], [0.727, 4.237, 5.151], [4.627, 0.61, 15.724], [5.204, 9.902, 10.427], [0.554, 7.858, 11.085], [1.226, 7.245, 8.24], [0.24, 4.218, 8.224], [3.882, 3.496, 13.751], [5.361, 7.169, 6.723], [0.87, 9.965, 8.063], [9.397, 2.346, 5.117], [5.522, 9.037, 11.733], [0.689, 1.058, 10.169], [4.699, 8.564, 6.336], [7.945, 2.587, 9.599], [9.644, 3.925, 5.519], [10.428, 0.563, 8.738], [1.927, 7.061, 11.404], [9.006, 0.047, 9.282], [4.219, 6.012, 6.656], [7.773, 5.666, 7.75], [6.551, 6.678, 5.731], [0.89, 0.427, 11.703], [4.814, 2.029, 9.768], [8.611, 4.942, 11.215], [0.819, 9.331, 6.563], [3.372, 0.231, 14.795], [2.749, 7.837, 8.078], [1.814, 3.294, 5.997], [7.525, 6.917, 10.088], [2.431, 0.518, 12.313], [2.804, 8.535, 13.377], [6.476, 2.37, 13.459], [3.144, 4.381, 12.516], [6.019, 4.172, 6.386], [0.948, 5.666, 8.336], [7.73, 0.949, 9.698], [6.572, 0.584, 8.628], [9.992, 1.498, 7.485], [0.647, 9.369, 11.53], [1.41, 1.772, 5.587], [4.746, 3.687, 9.747], [2.364, 9.515, 6.112], [7.235, 5.285, 6.241], [3.468, 5.882, 13.055], [10.257, 3.734, 9.662], [0.394, 7.804, 9.5], [8.894, 3.511, 10.525], [5.423, 3.158, 14.322], [4.112, 3.984, 8.303], [5.928, 7.349, 8.251], [10.37, 1.303, 5.903], [6.006, 4.794, 9.658], [10.399, 0.866, 12.939], [1.483, 3.366, 7.595], [7.435, 0.633, 11.25], [4.544, 7.734, 11.588], [9.169, 2.731, 11.92], [3.882, 4.07, 11.084], [8.346, 4.826, 5.124], [10.336, 10.482, 18.339], [3.407, 5.263, 22.065], [10.406, 0.012, 22.062], [9.154, 1.81, 16.556], [6.906, 7.79, 21.875], [2.984, 2.672, 17.974], [1.21, 4.496, 16.086], [3.004, 8.691, 19.796], [4.238, 0.489, 17.298], [10.352, 5.208, 18.188], [9.886, 3.13, 14.55], [10.407, 3.789, 23.451], [6.857, 1.439, 18.082], [8.655, 2.495, 23.822], [8.789, 0.569, 20.313], [1.656, 1.126, 22.345], [1.382, 1.887, 16.167], [5.156, 7.748, 23.831], [3.407, 3.788, 23.448], [2.269, 9.687, 18.113], [5.158, 1.125, 22.345], [1.499, 9.416, 20.714], [1.738, 4.515, 19.927], [8.457, 5.07, 16.268], [3.405, 2.536, 21.862], [10.086, 9.412, 20.118], [0.084, 2.698, 18.499], [1.66, 4.935, 23.882], [3.406, 0.01, 22.059], [8.657, 6.381, 22.362], [1.656, 2.495, 23.816], [6.64, 5.98, 13.0], [10.19, 4.154, 19.967], [8.657, 10.192, 23.879], [10.407, 5.265, 22.07], [6.521, 7.915, 19.619], [10.406, 9.045, 23.458], [10.31, 1.025, 15.019], [1.549, 7.191, 16.467], [5.157, 2.494, 23.817], [10.399, 2.54, 21.864], [0.682, 8.803, 17.045], [5.157, 4.934, 23.881], [1.903, 5.843, 17.793], [10.398, 7.792, 21.876], [8.654, 7.749, 23.837], [0.701, 9.873, 15.429], [6.905, 2.538, 21.862], [6.007, 4.474, 15.049], [8.656, 1.128, 22.348], [3.298, 3.216, 19.906], [5.159, 6.377, 22.359], [6.908, 3.787, 23.45], [8.434, 8.301, 19.76], [5.452, 6.393, 20.352], [5.115, 3.879, 19.567], [9.939, 3.704, 16.567], [3.407, 9.043, 23.454], [6.909, 5.263, 22.067], [1.658, 10.19, 23.876], [6.797, 4.783, 19.806], [5.156, 10.19, 23.877], [1.654, 7.749, 23.829], [8.658, 4.936, 23.883], [2.883, 3.426, 16.084], [1.566, 1.164, 18.19], [6.907, 9.043, 23.457], [8.814, 5.729, 20.304], [1.657, 6.378, 22.359], [6.908, 0.01, 22.062], [3.404, 7.788, 21.874], [4.987, 9.229, 19.754], [4.899, 9.992, 12.906], [8.469, 10.39, 14.768], [1.967, 1.534, 20.109], [5.534, 0.394, 18.66], [6.978, 7.596, 15.267], [8.798, 1.552, 18.59], [8.305, 3.436, 19.369], [5.95, 10.281, 15.484], [7.952, 6.758, 11.899], [8.063, 1.293, 12.898], [8.955, 5.782, 13.76], [7.399, 5.774, 14.832], [9.071, 8.387, 16.81], [2.872, 6.916, 19.146], [10.137, 4.25, 12.967], [4.801, 2.253, 15.594], [7.052, 6.309, 18.442], [3.509, 4.998, 16.999], [9.075, 6.81, 18.385], [7.534, 9.229, 16.0], [0.256, 7.826, 18.863], [4.912, 1.293, 20.145], [1.573, 4.101, 12.573], [6.674, 9.269, 17.848]]}, "structure_after_r2SCAN": {"cell_angstrom": [10.5, 10.5, 29.0], "elements": "O Si Si Si O O O Si O O O Si Si O Si O Si Si Si O Si O O Si O O O Si Si O O O O O Si O O Si O O Si O O O O Si O O Si O O O O Si O Si O O O Si Si O O Si O O O O O O O O O O O O O O O Hf O O O Hf O O O Hf O O Hf O Hf O O O O Hf O O O Hf O O Hf O O Hf Hf Hf O O O Hf O Hf O O O O O Hf Hf Hf Hf O O O Hf Hf O O Hf O O O Hf Hf Hf O Hf O O O O O O Nb O Sc O O Nb Sc O Nb O O Sc O O O Sc Nb O O O O", "tags": "001111000001101110010001101001100011101001111100110101001111100011011110122121111112121212212111211222211221211221212212121221111222122211212221111111111111111111111111", "positions_angstrom": [[3.377, 3.662, 5.794], [4.443, 4.417, 6.778], [6.767, 6.125, 8.953], [3.456, 10.076, 13.241], [7.089, 8.45, 12.1], [9.864, 7.196, 11.87], [4.053, 10.207, 8.243], [3.452, 9.07, 7.24], [10.32, 10.194, 5.608], [0.429, 7.787, 6.891], [9.6, 4.135, 7.106], [3.297, 7.306, 12.342], [5.134, 0.449, 9.195], [0.727, 4.237, 5.151], [4.913, 0.525, 15.599], [5.349, 9.825, 10.314], [0.61, 7.844, 11.093], [1.226, 7.245, 8.24], [0.24, 4.218, 8.224], [4.158, 3.553, 13.809], [5.361, 7.169, 6.723], [0.87, 9.965, 8.063], [9.397, 2.346, 5.117], [5.628, 8.998, 11.651], [0.7, 1.04, 10.167], [4.699, 8.564, 6.336], [7.996, 2.55, 9.57], [9.644, 3.925, 5.519], [10.428, 0.563, 8.738], [1.992, 7.061, 11.415], [9.022, 0.001, 9.261], [4.219, 6.012, 6.656], [7.773, 5.666, 7.75], [6.551, 6.678, 5.731], [0.963, 0.408, 11.683], [4.872, 2.003, 9.731], [8.46, 4.928, 11.082], [0.819, 9.331, 6.563], [3.599, 0.258, 14.709], [2.749, 7.837, 8.078], [1.814, 3.294, 5.997], [7.505, 6.977, 10.081], [2.509, 0.493, 12.268], [2.94, 8.536, 13.352], [6.714, 2.365, 13.448], [3.363, 4.359, 12.552], [6.019, 4.172, 6.386], [0.948, 5.666, 8.336], [7.758, 0.923, 9.656], [6.616, 0.594, 8.554], [9.992, 1.498, 7.485], [0.665, 9.35, 11.571], [1.41, 1.772, 5.587], [4.816, 3.664, 9.715], [2.364, 9.515, 6.112], [7.235, 5.285, 6.241], [3.589, 5.89, 13.045], [10.279, 3.755, 9.68], [0.427, 7.813, 9.512], [8.897, 3.504, 10.503], [5.691, 3.142, 14.347], [4.112, 3.984, 8.303], [5.928, 7.349, 8.251], [10.37, 1.303, 5.903], [6.047, 4.786, 9.609], [10.5, 0.906, 12.914], [1.483, 3.366, 7.595], [7.492, 0.618, 11.216], [4.622, 7.71, 11.517], [9.243, 2.773, 11.912], [4.064, 4.034, 11.118], [8.346, 4.826, 5.124], [10.553, 10.517, 18.286], [3.661, 5.352, 22.022], [10.659, 0.101, 22.019], [9.403, 1.878, 16.525], [7.159, 7.88, 21.832], [3.389, 2.459, 17.968], [1.592, 4.56, 16.148], [3.283, 8.792, 19.807], [4.588, 0.296, 17.166], [10.642, 5.272, 18.178], [10.28, 3.173, 14.558], [10.66, 3.878, 23.408], [7.058, 1.579, 18.041], [8.908, 2.585, 23.779], [9.033, 0.632, 20.269], [1.91, 1.215, 22.302], [1.611, 1.986, 16.216], [5.409, 7.837, 23.787], [3.661, 3.877, 23.404], [2.523, 9.764, 18.119], [5.412, 1.214, 22.302], [1.751, 9.483, 20.696], [2.018, 4.502, 19.85], [8.814, 5.1, 16.253], [3.658, 2.626, 21.818], [10.345, 9.476, 20.073], [0.322, 2.751, 18.485], [1.914, 5.025, 23.838], [3.66, 0.099, 22.016], [8.91, 6.47, 22.319], [1.909, 2.584, 23.772], [6.773, 5.963, 13.084], [10.456, 4.214, 19.952], [8.91, 10.281, 23.836], [10.661, 5.354, 22.026], [6.803, 7.983, 19.568], [10.659, 9.134, 23.414], [10.539, 1.077, 15.011], [1.987, 7.26, 16.521], [5.41, 2.583, 23.774], [10.652, 2.63, 21.821], [0.997, 8.833, 17.0], [5.41, 5.024, 23.837], [2.202, 5.887, 17.877], [10.651, 7.881, 21.833], [8.907, 7.838, 23.794], [1.013, 9.971, 15.423], [7.159, 2.628, 21.819], [6.306, 4.396, 15.159], [8.909, 1.218, 22.304], [3.615, 3.216, 19.836], [5.412, 6.466, 22.315], [7.161, 3.877, 23.407], [8.707, 8.355, 19.722], [5.733, 6.482, 20.308], [5.416, 3.932, 19.661], [10.309, 3.747, 16.567], [3.66, 9.133, 23.411], [7.162, 5.353, 22.024], [1.911, 10.28, 23.833], [7.082, 4.868, 19.774], [5.409, 10.28, 23.834], [1.907, 7.838, 23.786], [8.912, 5.026, 23.84], [3.21, 3.408, 16.177], [1.77, 1.196, 18.216], [7.16, 9.132, 23.413], [9.064, 5.796, 20.273], [1.91, 6.467, 22.316], [7.161, 0.1, 22.019], [3.658, 7.878, 21.83], [5.285, 9.298, 19.679], [5.001, 10.006, 12.769], [8.748, 10.414, 14.758], [2.151, 1.602, 20.123], [5.781, 0.465, 18.588], [7.295, 7.558, 15.296], [9.018, 1.622, 18.544], [8.581, 3.497, 19.361], [6.222, 10.192, 15.282], [8.013, 6.69, 11.868], [8.231, 1.217, 12.843], [9.121, 5.651, 13.689], [7.661, 5.73, 14.86], [9.394, 8.38, 16.724], [3.08, 6.988, 19.274], [10.383, 4.18, 12.935], [5.082, 2.18, 15.572], [7.326, 6.386, 18.381], [3.815, 4.881, 17.285], [9.347, 6.862, 18.314], [7.827, 9.233, 15.965], [0.51, 7.888, 18.816], [5.083, 1.348, 20.071], [1.812, 4.0, 12.587], [7.026, 9.392, 17.781]]}, "run_times": ["melt and quench of 2 cells with the learned potential PET-MAD, 64 runs (168 atoms): 2,104 to 5,550 s each on 4 vCPUs (AMD EPYC, Intel Xeon).", "r²SCAN relaxation, 128 runs (168 atoms): 101 to 1,248 s each on 16 vCPUs (AMD EPYC, Intel Xeon).", "HSE06 single point, 4 runs (168 atoms): 422 to 907 s each on 16 vCPUs (AMD EPYC, Intel Xeon)."]}